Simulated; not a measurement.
{"formula": "Bi3SnO7", "space_group": "C222_1", "property": "surface energy and band edges", "of": {"face": "(0 1 1)", "termination": "2 O, with O at 0.14 Å beneath it as cut"}, "method": {"name": "r²SCAN on a slab", "program": "dft"}, "notes": ["The cut breaks 11.6 Bi–O (2.22 to 2.67 Å) and 1.9 Sn–O (2.06 Å) bonds per nm², for the two new faces together.", "The slab is bare and stoichiometric. A learned potential (PET-OMat) chose its cut and starting positions, from which r²SCAN relaxed it, with its middle held.", "The values leave out spin–orbit coupling.", "The remaining notes are on the crystal's structure and ground state.", "The ground state's band edges weren't searched for again with spin–orbit coupling, so its gap with that may be too wide. The ground state's two gaps alone don't show whether spin–orbit coupling has inverted the bands.", "r²SCAN can choose the wrong magnetic order, or give one to a crystal that really has none."], "caution": "Some of these results are doubtful; see the notes after them.", "values": {"surface_energy_J_per_m2": null, "ionisation_energy_eV": null, "electron_affinity_eV": null}, "structure": {"cell": {"a": 7.804, "b": 10.763, "c": 7.667}, "sites": [["Bi", "4a", 0.0431, 0, 0], ["Bi", "8c", 0.2349, 0.2626, 0.7618], ["Sn", "4a", 0.5036, 0, 0], ["O", "4b", 0, 0.1378, 0.25], ["O", "4b", 0, 0.5693, 0.25], ["O", "4b", 0, 0.8549, 0.25], ["O", "8c", 0.1803, 0.3633, 0.0435], ["O", "8c", 0.2105, 0.3835, 0.4583]], "relaxed_in": "r²SCAN", "starting_structure": "a calculated one from the Alexandria database", "slab": {"atoms": 132, "thickness_A": 18.7, "surface_cell": {"a": 7.8, "b": 13.21, "gamma": 90.0}}}, "ground_state": {"method": "r²SCAN", "program": "dft", "energy_above_hull_meV_per_atom": 67, "magnetic_order": "antiferromagnetic"}, "notes_on_the_results": {"notes": ["More than 3.5 Å below the face, neighbouring atoms move 0.8 Å against each other as the slab relaxes, so it may no longer be a piece of this crystal. So its figures are unreliable, and none is given as a value.", "The remaining notes are on the crystal's structure and ground state.", "In r²SCAN, a gap as narrow as this crystal's is often half the real one, or less.", "By the formula's charges, its Bi has a partly filled s shell, so in the real crystal those ions may split into two valences, and have no moments. In our tests the lowest forms of BaBiO₃, SrBiO₃ and BiO₂ had two Bi sites and no moments."], "on_the_method": {"known_error": "None applies, since it gives no value."}}, "run_times": {"this_property": ["The learned potential PET-OMat, first guess at the structure, which DFT may not use (44 atoms): 14 s on 4 vCPUs (AMD EPYC).", "The learned potential PET-OMat, screening and relaxations of candidate slabs, 6 runs: from 7 s (at most 96 atoms) to 10 min (at most 200 atoms, 8 faces) on 16 vCPUs, summing to 27 min.", "r²SCAN single point, 7 runs (spin-polarised, cell with vacuum): from 28 min (88 atoms, 35 k-points) to 4.9 h (220 atoms, 9 k-points) on 32 vCPUs (AMD EPYC), summing to 11 h.", "r²SCAN single point, 7 runs (spin-polarised): from 1.7 min (44 atoms, 60 k-points) to 45 min (88 atoms, 35 k-points, cell with vacuum) on 16 vCPUs, summing to 90 min.", "r²SCAN relaxation in a fixed cell, 6 runs (spin-polarised, cell with vacuum): from 53 min (88 atoms, 15 k-points, 4 steps) to 11 h (132 atoms, 15 k-points, 15 steps) on 16 vCPUs, summing to 18 h.", "r²SCAN relaxation in a fixed cell, 2 runs (spin-polarised, cell with vacuum): 3.7 h (88 atoms, 9 k-points, 12 steps) and 7.3 h (132 atoms, 15 k-points, 28 steps) on 32 vCPUs (AMD EPYC).", "r²SCAN single point with band energies, 2 runs (132 atoms, 35 k-points, spin-polarised, cell with vacuum): 72 min (bands at 14 k-points) and 2.2 h (bands at 17 k-points) on 32 vCPUs.", "r²SCAN single point with band energies, 2 runs (44 atoms, bands at 1 k-point, spin-polarised): 41 s (18 k-points) and 45 s (32 k-points) on 16 vCPUs (AMD EPYC).", "r²SCAN relaxation in a fixed cell, with its SCF unconverged (88 atoms, 9 k-points, spin-polarised, cell with vacuum): 30 min on 16 vCPUs (AMD EPYC).", "r²SCAN single point, with its SCF unconverged (220 atoms, 9 k-points, spin-polarised, cell with vacuum): 2.9 h on 32 vCPUs (AMD EPYC).", "r²SCAN single point, out of memory (220 atoms, 9 k-points, spin-polarised, cell with vacuum): 3 s on 32 vCPUs (AMD EPYC).", "r²SCAN single point, out of memory (220 atoms, 25 k-points, spin-polarised, cell with vacuum): 12 s on 16 vCPUs (AMD EPYC).", "r²SCAN relaxation in a fixed cell, unfinished (132 atoms, 6 k-points, spin-polarised, cell with vacuum): 7.2 h on 16 vCPUs (AMD EPYC).", "HSE06 single point with band energies, 2 runs (44 atoms, 18 k-points, spin-polarised): 7.4 min (bands at 3 k-points) and 22 min (bands at 7 k-points) on 32 vCPUs (AMD EPYC).", "Together these used 1345 vCPU-hours.", "These runs were for 6 cuts of its faces together."]}}